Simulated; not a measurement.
{"formula": "WNi2", "space_group": "Immm", "property": "orbital make-up of the electronic states", "method": {"name": "r²SCAN, with Löwdin's projections of the states", "program": "our DFT code", "known_error": "In our tests on 61 crystals, our DFT code and VASP agreed within 0.05 eV on a centre and 1 point on a share nine times in ten, but another choice of orbitals often changes a share by 10 to 60% of itself, and typically moves a centre by 0.1 eV, or by 0.3 for an early metal's d and 0.7 for a metal's p."}, "notes": ["Our DFT code projects the states on free atoms' orbitals, made orthogonal by Löwdin's method, and our own script averages over energy, so counts and shares are approximate.", "A shell's centre is the mean energy of the middle 80% of its filled states, over all its element's atoms, and its marks are the means around their 10% and 90% points. Its count includes its share of the bonds, so a formally empty shell has one too.", "Energies are from the Fermi level, and states are counted down to −12 eV, or −17 for W 5d. A shell may have gaps between its marks, so its centre is a mean and needn't be a level. Weight in a distant band can pull a mark far out, and the centre too.", "Densities of states are of both spins, and are converged to about 5%, except beside narrow peaks and in dips. Those at the Fermi level are averaged over about 0.1 eV, so beside a steep edge they take in its tail.", "The rest of the states lies in shells that aren't named, such as most elements' outer s, or in no orbital, as between the atoms. Most metals' empty p shells aren't projected on, so their neighbours' counts and shares take in part of that weight.", "These states are calculated without spin–orbit coupling, which would split W 5d."], "structure": {"cell": {"a": 2.634, "b": 3.605, "c": 7.652}, "sites": [["W", "2a", 0, 0, 0], ["Ni", "4i", 0, 0, 0.3308]], "relaxed_in": "r²SCAN", "starting_structure": "a calculated one, made by putting other elements into a structure from the Materials Project or the Crystallography Open Database and relaxing it with the learned potential PET-OMat"}, "values": {"filled_shells": {"W 5d": {"electrons_per_atom": 5.1, "centre_eV": -3.43, "lower_mark_eV": -5.6, "upper_mark_eV": -0.8}, "Ni 3d": {"electrons_per_atom": 8.8, "centre_eV": -2.4, "lower_mark_eV": -4.4, "upper_mark_eV": -1.0}}, "states_at_the_fermi_level_per_eV_per_atom": 0.58, "mean_states_per_eV_per_atom_in_ranges_from_the_fermi_level": {"−1.5 to 0 eV": 1.24, "−0.3 to 0 eV": 0.58, "0 to 0.3 eV": 0.54, "0 to 1.5 eV": 0.74}, "shares_at_the_fermi_level_percent": {"Ni 3d": 52, "W 5d": 38, "the rest": 10}, "states_at_the_fermi_level_per_eV_per_atom_of_its_element": {"W 5d": 0.66, "Ni 3d": 0.46}}, "ground_state": {"method": "r²SCAN", "program": "our DFT code", "energy_above_hull_meV_per_atom": 24, "magnetic_order": "none"}, "notes_on_the_results": {"notes": ["Within 1.5 eV of the Fermi level the density of states, per eV and atom and averaged over about 0.1 eV, is highest (2.34) at −1.45 eV. Within 1.5 eV of the Fermi level it is lowest (0.30) at +0.65 eV."]}, "run_times": {"this_property": ["Our DFT code, r²SCAN single point with density of states (3 atoms, 14×14×14 k-mesh, 26×26×26 k-mesh for the density of states): 1.8 min on 4 vCPUs (Intel Xeon Platinum 8124M)."]}}